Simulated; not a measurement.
{"formula": "NaTlHfF6", "space_group": "P-31c", "property": "band gap", "method": {"name": "HSE06, without phonons or spin–orbit coupling, but for the values that name the coupling", "program": "dft", "known_error": "In our tests on ten halides of Tl or Pb, HSE06 without spin–orbit coupling missed the measured gap by 0.3 eV on average, either way."}, "notes": ["The change that spin–orbit coupling makes to the gap is from HSE06 made self-consistent with it.", "In our tests on five halides of Tl or Pb, HSE06's gap with the coupling was 0.4 to 1.0 eV narrower than the measured one."], "structure": {"cell": {"a": 5.847, "c": 11.385}, "sites": [["Na", "2c", "1/3", "2/3", 0.25], ["Tl", "2b", 0, 0, 0], ["Hf", "2d", "2/3", "1/3", 0.25], ["F", "12i", 0.0366, 0.3973, 0.6512]], "relaxed_in": "r²SCAN", "starting_structure": "a calculated one from the Alexandria database"}, "values": {"band_gap_eV": 6.7, "gap_type": "direct", "valence_top_at": "Γ", "conduction_bottom_at": "Γ", "least_direct_gap_eV": 6.7, "band_gap_with_spin_orbit_eV": 6.45, "least_direct_gap_with_spin_orbit_eV": 6.45}, "ground_state": {"method": "r²SCAN", "program": "dft", "energy_above_hull_meV_per_atom": 36, "band_gap_eV": 5.93, "band_gap_with_spin_orbit_eV": 5.65, "magnetic_order": "none"}, "run_times": {"this_property": ["HSE06 single point with band energies (18 atoms, 32 k-points, bands at 1 k-point): 29 s on 16 vCPUs (Intel Xeon).", "HSE06 single point (18 atoms, 12 k-points): 13 s on 16 vCPUs (Intel Xeon).", "HSE06+SOC single point (18 atoms, 12 k-points): 71 s on 16 vCPUs (Intel Xeon).", "Together these used 30 vCPU-minutes."]}}